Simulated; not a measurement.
{"formula": "Mg14CoSn", "space_group": "P-6m2", "property": "electric field gradients and quadrupole couplings", "method": {"name": "r²SCAN", "program": "dft", "known_error": "In our tests on 74 crystals, none a known magnet or with a U, 83 quadrupole couplings lay typically 10% from the measured ones, but small ones can be far off, and in four salts with nearly degenerate d orbitals Fe's Mössbauer splittings were mostly 1.6 to 3 times too large."}, "notes": ["The gradients are for atoms at rest. Vzz is the tensor's principal value of largest size. A coupling is the size of eQVzz/h, for the isotope's tabulated quadrupole moment Q (Stone, IAEA, INDC(NDS)-0833, 2021). A site's number counts its element's sites in the structure's order.", "Spin–orbit coupling is left out, which can move the gradients at and beside Sn. In our tests it moved some heavy elements' by next to nothing, and Bi's in Bi₂Se₃ by over half.", "The remaining notes are on the crystal's structure and ground state.", "r²SCAN puts the magnetic metals Cr, Fe and Co too low in energy beside many of their compounds, so one that has been made can seem unstable, most of all where that element is among its competing phases.", "r²SCAN can give a metal moments that are too large, or that the real one lacks, and can choose the wrong order."], "caution": "Some of these results are doubtful; see the notes after them.", "structure": {"cell": {"a": 6.27, "c": 10.082}, "sites": [["Mg", "2g", 0, 0, 0.2512], ["Mg", "3j", 0.8352, 0.1648, 0], ["Mg", "3k", 0.8328, 0.1672, 0.5], ["Mg", "6n", 0.496, 0.504, 0.2382], ["Co", "1c", "1/3", "2/3", 0], ["Sn", "1d", "1/3", "2/3", 0.5]], "relaxed_in": "r²SCAN", "starting_structure": "a calculated one from the Alexandria database"}, "values": {"sites": {"Mg1": {"Vzz_1e21_V_per_m2": 0.05, "asymmetry": 0.14, "isotope": "25Mg", "quadrupole_coupling_size_MHz": 0.26, "highest_NQR_line_MHz": 0.078}, "Mg2": {"Vzz_1e21_V_per_m2": -0.33, "asymmetry": 0.42, "isotope": "25Mg", "quadrupole_coupling_size_MHz": 1.58, "highest_NQR_line_MHz": 0.46}, "Mg3": {"Vzz_1e21_V_per_m2": 0.49, "asymmetry": 0.5, "isotope": "25Mg", "quadrupole_coupling_size_MHz": 2.35, "highest_NQR_line_MHz": 0.674}, "Mg4": {"Vzz_1e21_V_per_m2": 0.45, "asymmetry": 0.7, "isotope": "25Mg", "quadrupole_coupling_size_MHz": 2.16, "highest_NQR_line_MHz": 0.602}, "Co": {"Vzz_1e21_V_per_m2": -3.07, "asymmetry": 0.07, "Vzz_axis": "along c", "isotope": "59Co", "quadrupole_coupling_size_MHz": 31.1, "highest_NQR_line_MHz": 6.67}, "Sn": {"Vzz_1e21_V_per_m2": 2.41, "asymmetry": 0.01}}}, "ground_state": {"method": "r²SCAN", "program": "dft", "energy_above_hull_meV_per_atom": 92, "magnetic_order": "antiferromagnetic"}, "notes_on_the_results": {"notes": ["By Löwdin's projections, Co's d orbitals hold 7.97 electrons, and dxy + dx²−y² − (dxz + dyz)/2 − dz² is +0.02, with z along the axis of Vzz. These counts move charge from anions to cations, so they compare only between sites with like neighbours, and to about 0.03 electron. A positive imbalance makes Vzz more positive, but uneven p orbitals, which aren't counted, often outweigh it.", "At Mg1, Mg2, Mg3, Mg4 and Sn, a coarser mesh of k-points may change the gradient by up to a quarter, or by 0.04 × 10²¹ V/m² where it is small.", "The gradients are those of the magnetic state, whose order, uneven filling of the orbitals or slight distortion can give a site a gradient or an asymmetry that the structure's symmetry forbids. Where it makes a site's atoms differ, the largest is given. Vzz runs from −0.33 to +0.31 at Mg2, from +0.45 to +0.49 at Mg3 and from +0.41 to +0.45 at Mg4. An NQR line leaves out the hyperfine field of that order, which would split it.", "The remaining notes are on the crystal's structure and ground state.", "In its magnetic order, a distortion shifts atoms by up to 0.02 Å, which is averaged out in the structure that is given."]}, "run_times": {"this_property": ["r²SCAN single point with electric field gradients, 2 runs (32 atoms, spin-polarised): 97 s (80 k-points) and 2.9 min (160 k-points) on 16 vCPUs (AMD EPYC).", "r²SCAN single point (32 atoms, 324 k-points, spin-polarised): 4.1 min on 16 vCPUs (AMD EPYC).", "Together these used 2.3 vCPU-hours."]}}